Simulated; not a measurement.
{"formula": "YHgPb2", "space_group": "P4/mmm", "property": "Bader charges", "method": {"name": "r²SCAN, with Bader's analysis of the density", "program": "our DFT code", "known_error": "In our tests on over 100 crystals, our DFT code's and VASP's mean charges of an element differed by 0.01 e in the median, and by about 0.3 e at most, in perchlorates, where our DFT code's match a calculation with all the electrons."}, "notes": ["A Bader charge is not an oxidation state: in a salt it's usually smaller, and in an alloy it also counts how the atoms share the space.", "Our own script averages the atoms' charges, and gives any maximum of the density on a bond between two like atoms of a non-metal or metalloid to those atoms.", "Electrons between the atoms, as in an electride, count as an atom's unless the density has a maximum there.", "The values leave out spin–orbit coupling."], "structure": {"cell": {"a": 4.827, "c": 4.575}, "sites": [["Y", "1a", 0, 0, 0], ["Hg", "1c", 0.5, 0.5, 0], ["Pb", "2e", 0, 0.5, 0.5]], "relaxed_in": "r²SCAN", "starting_structure": "a calculated one from the Alexandria database"}, "values": {"mean_charges_e": {"Y": 1.59, "Hg": -0.66, "Pb": -0.46}, "mean_basin_volumes_Å3": {"Y": 17.7, "Hg": 28.4, "Pb": 30.2}}, "ground_state": {"method": "r²SCAN", "program": "our DFT code", "energy_above_hull_meV_per_atom": 5, "magnetic_order": "none"}, "run_times": {"this_property": ["Our DFT code, r²SCAN single point with Bader charges (4 atoms, 1,960 k-points): 40 s on 4 vCPUs (Intel Xeon)."]}}